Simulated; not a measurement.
{"formula": "ScPt2Zn2Ga2", "space_group": "R-3m", "property": "optical response and colour of a metal", "method": {"name": "r²SCAN", "program": "dft", "known_error": "In our tests on 21 metals, its reflectance near 633 nm missed the measured one by 4 percentage points in the median, but by 19 to 28 in copper, TiN and AuAl₂, and in an earlier test by 38 in VN."}, "notes": ["The spectrum is that of independent particles, without local fields or spin–orbit coupling. The free electrons' damping isn't calculated, but taken as 0.1 eV. The transitions between bands are smeared by 0.1 eV, and their lifetimes, which would smooth peaks and dips, are left out.", "A reflectance is a flat surface's at normal incidence, and the colour is that of its mirror reflection in daylight. They and ε are means over polarisations. The film is free-standing and has that mean ε, and the sunlight is AM1.5G. The sphere is far smaller than the wavelength, and a value for a range is a mean over photon energy.", "The lowest plasmon is taken as the first energy at which ε₁ rises through zero with an ε₂ under 2, or under 5 if that zero is sharp. The strongest peak of energy loss can lie far higher. Over 8 eV ε₁ often grazes zero, so the plasmon can be many eV wide, and another zero could have counted. Its energy hasn't been tested against measurement."], "values": {"unscreened_plasma_energy_of_free_electrons_eV": 5.52, "least_unscreened_plasma_energy_over_polarisations_eV": 3.46, "polarisation_of_plasmon_and_onset": "across c", "lowest_plasmon_eV": 14.22, "interband_onset_eV": null, "reflectance_percent": {"450 nm": 49, "550 nm": 51, "633 nm": 51, "650 nm": 51}, "permittivity_at_633_nm": {"ε1": -0.44, "ε2": 17}, "interband_ε2": {"0.5 eV": 57, "0.75 eV": 41, "1 eV": 29, "1.25 eV": 20, "1.5 eV": 15, "2 eV": 16, "3 eV": 12, "5 eV": 8.0}, "plasmonic_quality_−ε1/ε2_at_633_nm": 0.03, "colour_CIELAB": {"L*": 77, "a*": -1, "b*": 2, "C*": 2}, "sunlight_absorbed_by_an_opaque_piece_percent": 38, "daylight_through_a_10_nm_film_percent": 26, "width_of_hyperbolic_range_eV": 0.0, "absorption_of_a_small_sphere_in_water_um2_per_um3": {"400 to 700 nm": 18, "700 to 1350 nm": 6.4}, "mean_interband_ε2_from_800_to_2500_nm": 31}, "structure": {"cell": {"a": 4.356, "c": 20.785}, "sites": [["Sc", "3a", 0, 0, 0], ["Pt", "6c", 0, 0, 0.2538], ["Zn", "6c", 0, 0, 0.3919], ["Ga", "6c", 0, 0, 0.1327]], "relaxed_in": "r²SCAN", "starting_structure": "a calculated one from the Alexandria database"}, "ground_state": {"method": "r²SCAN", "program": "dft", "energy_above_hull_meV_per_atom": 58, "magnetic_order": "none"}, "notes_on_the_results": {"notes": ["The free electrons' plasma energy is 5.52 eV (6.3 across c and 3.5 along c). The plasmon is given for light polarised across c, where the crystal conducts best. That polarisation's ε₁ first rises through zero at 2.27 eV, but with an ε₂ of 12 that is too damped to count as a plasmon. The lowest zero that is sharp, or has little loss, is the plasmon at 14.22 eV.", "For light polarised across c, the ε₂ of the transitions between bands is already over 1 at 0.3 eV, the lowest energy that is looked at, so no onset is given. A clear window, in which it stays under 1 just above the plasmon, is looked for only where the plasmon lies under 5 eV.", "At 633 nm, by axis, ε is −1.6 + 12i across c and 1.8 + 25i along c. Depending on the polarisation, it reflects 48% across c and 56% along c, a contrast of 8 points.", "The absorption of a small sphere of it in water has no strong, clear peak between 0.5 and 5 eV, but rises to 58 μm² per μm³ by 5 eV. The sphere's plasmon needs ε₁ near −3.5 and a small ε₂.", "From 2.27 eV to 2.86 eV, ε₁ is negative for one polarisation and positive for another, and that is the widest of several such stretches. But to count as hyperbolic it has to be larger in size than ε₂ in both, and no such range is 0.05 eV wide. Within that stretch it comes nearest at 2.72 eV, where ε is 1.3 + 13i across c and −6.4 + 13i along c."]}, "run_times": {"this_property": ["r²SCAN single point with independent-particle optics (7 atoms, 500 k-points, 100 bands, k·p interpolation between the k-points): 49 s on 4 vCPUs (AMD EPYC)."]}}